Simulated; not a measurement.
{"formula": "C24H40N2Si2", "space_group": "P-1", "property": "spin–orbit splittings at the band edges", "method": {"name": "r²SCAN with spin–orbit coupling", "program": "dft", "known_error": "In our tests on 11 semiconductors with no atom heavier than tellurium, r²SCAN's split-off energies were typically 5% under the measured ones (in Carrier and Wei, arXiv:cond-mat/0403409), while its gaps are usually too narrow, and its spin splittings have had only one test against measurement (Sakano et al., arXiv:1205.3005)."}, "notes": ["The bands, and so the gap, were made self-consistent with spin–orbit coupling, with no atom moved.", "The crystal has an inversion, which with time reversal keeps every level twofold, so no band's spins are split.", "Coordinates of k are in the reciprocal axes of the conventional cell.", "The remaining notes are on the crystal's structure and ground state.", "In a crystal of molecules, the gap in r²SCAN+rVV10 was typically 35 to 45% narrower than by G₀W₀ in our tests."], "structure": {"cell": {"a": 6.939, "b": 7.547, "c": 12.827, "alpha": 96.33, "beta": 88.56, "gamma": 114.3}, "sites": [["N", "2i", 0.225, 0.442, 0.4758], ["H", "2i", 0.0275, 0.1586, 0.8751], ["H", "2i", 0.0514, 0.476, 0.8417], ["H", "2i", 0.0603, 0.4792, 0.2694], ["H", "2i", 0.0902, 0.6812, 0.5641], ["H", "2i", 0.0513, 0.3449, 0.1468], ["H", "2i", 0.0978, 1.0054, 0.6358], ["H", "2i", 0.0841, 0.7743, 0.3571], ["H", "2i", 0.1204, 0.0904, 0.1689], ["H", "2i", 0.1874, 0.9855, 0.0517], ["H", "2i", 0.1969, 0.6538, 0.0006], ["H", "2i", 0.3528, 0.8616, 0.3948], ["H", "2i", 0.2937, 0.9422, 0.7545], ["H", "2i", 0.3042, 0.4804, 0.0093], ["H", "2i", 0.3542, 0.9181, 0.8833], ["H", "2i", 0.3748, 0.3026, 0.8101], ["H", "2i", 0.3944, 0.7698, 0.7768], ["H", "2i", 0.456, 0.6072, 0.2955], ["H", "2i", 0.4348, 0.772, 0.5581], ["H", "2i", 0.4478, 0.4484, 0.1822], ["H", "2i", 0.4733, 0.7316, 0.0163], ["Si", "2i", 0.3171, 0.8953, 0.2084], ["C", "2i", 0.049, 0.1127, 0.3943], ["C", "2i", 0.0523, 0.2921, 0.4347], ["C", "2i", 0.0767, 0.4902, 0.1852], ["C", "2i", 0.1322, 0.9582, 0.1314], ["C", "2i", 0.2347, 0.083, 0.3958], ["C", "2i", 0.2395, 0.8945, 0.3516], ["C", "2i", 0.2952, 0.6412, 0.1591], ["C", "2i", 0.319, 0.6273, 0.0398], ["C", "2i", 0.4047, 0.4158, 0.4773], ["C", "2i", 0.4154, 0.2401, 0.4383], ["C", "2i", 0.4064, 0.9172, 0.8022], ["C", "2i", 0.4661, 0.5974, 0.2099]], "relaxed_in": "r²SCAN+rVV10", "starting_structure": "a measured one from the Crystallography Open Database"}, "values": {"r²SCAN_gap_without_the_coupling_eV": 3.57, "r²SCAN_gap_with_the_coupling_eV": 3.57, "valence_top_at": "near k = (0.04, 0.46, −0.38)", "conduction_bottom_at": "Γ", "valence_spin_splitting_meV": 0, "valence_spin_splitting_coefficient_α_eV_Å": 0, "conduction_spin_splitting_meV": 0, "conduction_spin_splitting_coefficient_α_eV_Å": 0}, "ground_state": {"method": "r²SCAN+rVV10", "program": "dft", "energy_above_hull_meV_per_atom": 132, "magnetic_order": "none"}, "notes_on_the_results": {"notes": ["Without the coupling, neither edge is a threefold level that lies clear of the other bands, so no split-off energy is given.", "The remaining notes are on the crystal's structure and ground state.", "Its volume ends 5% smaller than in the measured structure from which it began. The calculation leaves out thermal and zero-point expansion."]}, "run_times": {"this_property": ["r²SCAN single point, 2 runs (68 atoms): 8 s (18 k-points) and 17 s (80 k-points) on 16 vCPUs (AMD EPYC).", "r²SCAN single point with band energies, 2 runs (68 atoms, 18 k-points): 16 s (bands at 53 k-points) and 17 s (bands at 73 k-points) on 16 vCPUs (AMD EPYC).", "r²SCAN+SOC single point with band energies (68 atoms, 18 k-points, with a search for the band edges over many further k-points): 31 s on 16 vCPUs (AMD EPYC).", "Together these used 24 vCPU-minutes."]}}